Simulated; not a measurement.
{"formula": "V2NiSi", "space_group": "P4/mmm", "property": "Bader charges", "method": {"name": "r²SCAN, with Bader's analysis of the density", "program": "our DFT code", "known_error": "In our tests on over 100 crystals, our DFT code's and VASP's mean charges of an element differed by 0.01 e in the median, and by about 0.3 e at most, in perchlorates, where our DFT code's match a calculation with all the electrons."}, "notes": ["A Bader charge is not an oxidation state: in a salt it's usually smaller, and in an alloy it also counts how the atoms share the space.", "Our own script averages the atoms' charges, and gives any maximum of the density on a bond between two like atoms of a non-metal or metalloid to those atoms.", "Electrons between the atoms, as in an electride, count as an atom's unless the density has a maximum there.", "The remaining notes are on the crystal's structure and ground state.", "r²SCAN can give a metal moments that are too large, or that the real one lacks, and can choose the wrong order."], "values": {"mean_charges_e": {"V": 0.74, "Ni": -0.83, "Si": -0.64}, "mean_basin_volumes_Å3": {"V": 10.3, "Ni": 13.2, "Si": 14.9}}, "structure": {"cell": {"a": 3.491, "c": 3.997}, "sites": [["V", "2e", 0, 0.5, 0.5], ["Ni", "1a", 0, 0, 0], ["Si", "1c", 0.5, 0.5, 0]], "relaxed_in": "r²SCAN", "starting_structure": "a calculated one from the Alexandria database"}, "ground_state": {"method": "r²SCAN", "program": "our DFT code", "energy_above_hull_meV_per_atom": 51, "magnetic_order": "antiferromagnetic"}, "run_times": {"this_property": ["Our DFT code, r²SCAN single point with Bader charges (8 atoms, 2,352 k-points, spin-polarised): 26 s on 16 vCPUs (AMD EPYC)."]}}